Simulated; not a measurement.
{"formula": "K2SrP4O12", "space_group": "I-4", "property": "point defect", "of": {"defect": "Mn on Sr's site"}, "method": {"name": "r²SCAN supercell at one k-point, searched from several starting structures in PBEsol, corrected for its size, and set against HSE06's band edges", "program": "VASP 6.6.1, with our DFT code for the band edges and the permittivity, and pydefect 0.10.1 for the correction", "known_error": "Twenty-nine levels of Ti to Cu, nearly all in tetrahedral semiconductors, were 0.2 eV from measured ones on average, but both in gaps of over 3.5 eV were 0.8 too high; formation energies were 0.5 eV off for Schottky and Frenkel pairs, nearly all in halides, and a like calculation of neutral oxygen vacancies was 0.8 eV off."}, "notes": ["Charges from +3 to −3 were calculated, in a supercell of 76 atoms whose images lie 10.5 Å apart. There, at one k-point, VASP relaxed 35 defect structures with PBEsol, and then, with r²SCAN, the best at each charge that the defect held. A relaxation stops, often at its first step in the second functional, once it is predicted to gain under 4 meV more in the first or 8 meV in the second, and that gain is counted. One that runs out of steps may have up to 50 meV left. The size correction (after Kumagai and Oba) uses a static permittivity of 5.5 to 6.1 by axis.", "The remaining notes are on the crystal's structure and ground state.", "The gap in r²SCAN is typically 20 to 30% too narrow, by our tests."], "caution": "Some of these results are doubtful; see the notes after them.", "values": {"stable_charges": null, "transition_levels": null, "formation_energy_with_fermi_level_at_valence_band_top_eV": null, "formation_energy_with_fermi_level_in_mid_gap_eV": null}, "structure": {"cell": {"a": 7.441, "c": 10.164}, "sites": [["K", "4e", 0, 0, 0.1737], ["Sr", "2c", 0, 0.5, 0.25], ["P", "8g", 0.1586, 0.2193, 0.5338], ["O", "8g", 0.0535, 0.8045, 0.5651], ["O", "8g", 0.1134, 0.6926, 0.0415], ["O", "8g", 0.1887, 0.7521, 0.3369]], "relaxed_in": "r²SCAN", "starting_structure": "a measured one from the Crystallography Open Database"}, "ground_state": {"method": "r²SCAN", "program": "our DFT code", "energy_above_hull_meV_per_atom": 0, "magnetic_order": "none"}, "notes_on_the_results": {"notes": ["The band edges are HSE06's, by our DFT code, 7.6 eV apart. Aligned by the mean electrostatic potential, HSE06's valence-band top lies 0.84 eV below r²SCAN's, and its conduction-band bottom 0.27 eV above r²SCAN's, whose gap is 6.53 eV with the supercell's settings. Unless it is said below, a deep level stays put while those edges move, so its depth changes by that edge's shift.", "The defect's levels aren't settled, since at a charge of +3, +2 and −3 the whole cell rearranged. Started from the same rearrangement, the perfect supercell gains nothing that matters in PBEsol, so the rearrangement is the defect's own, and reaches too far for this cell.", "The study goes on without counting those runs of the defect, so none of the numbers below is settled. That leaves no calculated state at a charge of +3, +2 and −3, though one there may be stable. It may lie far lower, so any formation energy below may be far too high, and any charge beyond those that were calculated is a guess. As the Fermi level rises through the gap, the defect's charge goes from +1 to 0, then −2. (+1/0) lies 1.89 eV above the valence-band top and 5.76 eV below the conduction-band bottom. (0/−2) lies 6.03 eV above the valence-band top and 1.61 eV below the conduction-band bottom. It takes more than one electron at once (negative U), and there the charge −1 lies 1.23 eV higher.", "At a charge of +1, with four unpaired electrons and 97% of the atoms' spin on one Mn, it has 6 O at 1.94 to 2.23 Å, where Sr had 8 O at 2.50 to 2.69 Å, and lies 0.6 Å off the site. At a charge of 0, with five unpaired electrons and 97% of the atoms' spin on one Mn, it has 6 O at 2.21 to 2.33 Å, where Sr had 8 O at 2.50 to 2.69 Å, and lies 0.4 Å off the site. At a charge of −2, with five unpaired electrons and 96% of the atoms' spin on one Mn, it has 5 O at 2.04 to 2.24 Å, where Sr had 8 O at 2.50 to 2.69 Å, and lies 1.0 Å off the site, and 2 O atoms have moved 2.0 to 2.1 Å off their sites.", "Formation energy, not settled: 0.54 eV with the Fermi level in mid-gap (−1.35 eV at the valence-band top and −2.68 eV at the conduction-band bottom), under the conditions of growth that favour the defect most, with chemical potentials, counted from the elements at 0 K, of −2.74 eV for Mn and −6.60 eV for Sr, in equilibrium with solid K₂MnP₄O₁₂ (structure by analogy). Where the energy is below zero, the defect would form until it had moved the Fermi level.", "At a charge of +1 the defect can capture an electron from the conduction-band bottom, which frees 5.76 eV. Its luminescence isn't settled, since its levels aren't, so these numbers are only for information. The atoms then move, by 4.8 amu^½ Å in mass-weighted distance, and give 1.74 eV to phonons, so the emission peaks at 4.02 eV. Of that relaxation, 0.45 eV is the correction for the cell's size, mostly for the ions' polarisation beyond it. The motion and its forces are only those within the cell. By the forces that set off that motion, the phonons' mean energy is 76 meV, and so the Huang–Rhys factor is 23. That makes the band 0.86 eV wide at half its height in the cold, and 0.90 eV at 300 K. The two states' parabolas cross 2.3 eV up, which is the classical barrier to capture without light. Any error in HSE06's gap passes into these energies.", "At a charge of +3, +2 and −3 at least one starting structure didn't settle, or rearranged the whole cell, and is left out. Where Mn has a partly filled d or f shell, its levels are less sure, since r²SCAN misplaces such a shell.", "These further numbers aren't settled. States at a charge of +3, +2 and −3 aren't counted, since the whole cell rearranged. If they are counted, then by r²SCAN's own states, at +3, +2, +1, 0, −1, −2 and −3, (−2/−3) lies 0.19 eV below the conduction-band bottom, the uncounted state at a charge of +3 misses being stable by 1.73 eV and the uncounted state at a charge of +2 misses being stable by 0.41 eV.", "Places off the site weren't searched at a charge of +3, and so small an ion may lie lower at one. Only the nearest neighbours are listed, so longer bonds may be left out."]}, "run_times": {"this_property": ["Our DFT code, r²SCAN single point (19 atoms, 45 k-points): 7 s on 4 vCPUs (Intel Xeon).", "Our DFT code, HSE06 single point with band energies (19 atoms, 16 k-points, bands at 1 k-point): 42 s on 16 vCPUs (Intel Xeon).", "Our DFT code, r²SCAN single point with band energies (19 atoms, 4×4×4 k-mesh, bands at 4 k-points): 13 s on 4 vCPUs (Intel Xeon).", "Our DFT code, r²SCAN DFPT Γ-point phonons, permittivity and Born charges with their ground state (19 atoms, 45 k-points): 7.2 min on 16 vCPUs (Intel Xeon).", "pydefect, finite-size charge corrections, 36 runs: 1 to 5 s each on 4 vCPUs, summing to 85 s.", "Its runs, timed or not, include those on the perfect crystal, and any on an element, but not those behind its hull of competing phases."]}}